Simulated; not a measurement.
{"material": "amorphous SiO₂/largely crystalline HfO₂ with an oxide layer of 75% Zr and 25% Al", "family": "dipole layers between amorphous silica and largely crystalline hafnia", "design": {"dopant": "Zr", "codopant": "Al", "share": 25}, "added_cations_1e14_per_cm2": {"Al": 1.81, "Zr": 5.44}, "method": "Learned potentials made this structure. NEP89 quenched the two films, and PET-MAD relaxed them, and then, with every mass set to 25 u, melted the middle of the stack at 5000 K, held it at 3200 K for 4.5 ps, cooled it to 1400 K in 9 ps and then to 100 K, and relaxed it. r²SCAN at 500 eV (PAW, Γ point, dipole correction) then relaxed it for up to 12 steps, towards 0.12 eV/Å. Atoms tagged 0 stayed where the potentials put them, and those tagged 2 moved as one body. The undoped stacks' and crystalline oxides' values were calculated beforehand in the DFT code, with the same PAW files. A threshold shift is the vacuum step of a blank, which is the same stack with a layer of HfO₂, less this stack's.", "check_against_measurements": "This method missed its check: for six elements, differences between mean shifts were 0.32 V off, where 0.25 was allowed and predicting no change gives 0.44. That supports a large change's direction, and not its size. The other quantities are unchecked. Measured with Al alone, in other stacks: +40 mV for each 10¹⁴/cm² (Suarez-Segovia et al., IEEE Electron Device Letters), and +0.12 V for 0.56 nm of its oxide (Zheng et al., IEEE Transactions on Electron Devices, 2022). No measured shift was compared for Zr.", "limits": "There is no silicon channel, gate metal or fixed charge, and the layer was put at the interface by hand. The potentials have no explicit long-range electrostatics. PET-MAD's energies favour large dipoles more than r²SCAN's do, so it probably exaggerates differences between layers. The slab's free faces can set its gap. The melt's height is fixed by an assumed volume for each oxide, which the added thickness mostly repeats.", "note": "This is one small glass. Its step scatters from glass to glass by 0.6 to 1.2 V, depending on the layer, so only the mean of many is a prediction. A state's shares are as the DFT code divides it among the atoms, and another division would give other shares.", "zero_of_the_shifts": "The blank only adds HfO₂ to HfO₂, which should shift nothing, yet its vacuum step lies 0.26 ± 0.05 V from that of the stack with no layer, for an unknown cause. So the zero of these shifts is unsure by about that much, and those from the blank were mostly more negative than the measured ones. This layer's mean shift is negative from the blank and positive from the stack with no layer, so the calculation doesn't show which way it moves a threshold.", "threshold_shift_of_all_cells_V": {"mean": -0.049, "standard_error": 0.066, "cells": 128, "mean_from_the_stack_with_no_layer": 0.216}, "r2SCAN": {"vacuum_step_hafnia_less_silica_eV": -0.474, "slab_gap_eV": 3.511, "highest_filled_state_shares": {"O": 0.95, "Si": 0.0, "Hf": 0.04, "Zr": 0.0, "Al": 0.0}, "lowest_empty_state_shares": {"O": 0.35, "Si": 0.0, "Hf": 0.12, "Zr": 0.52, "Al": 0.0}, "threshold_shift_V": -1.119, "largest_force_left_eV_per_angstrom": 0.087, "dopants": {"Al": {"effective_coordination_number": 4.13, "oxygen_bond_angstrom": 1.767, "share_of_its_oxygens_on_Si": 0.33, "share_of_its_oxygens_on_Hf": 0.67}, "Zr": {"effective_coordination_number": 5.16, "oxygen_bond_angstrom": 2.08, "share_of_its_oxygens_on_Si": 0.15, "share_of_its_oxygens_on_Hf": 0.81}}, "Si_O_Si_bridges": 40, "oxygens_on_one_Si": 16, "O_O_bonds": 0}, "structure_from_the_learned_potentials": {"cell_angstrom": [10.5, 10.5, 29.0], "elements": "O O O Si O O Si O O Si Si Si O O Si Si O Si O Si O Si Si Si O O Si O Si O O O Si Si O O Si O O Si O O Si O O O O O O O O O O Si O Si Si O O Si O O O O O O O O Si O O O O O O O Hf Hf Hf Hf Hf Hf O Hf O Hf O O O O Hf O Hf O O O Hf O O Hf O O O O O O Hf Hf O O O O Hf Hf O O O O O O O O O O Hf O O O O O Hf Hf Hf Hf O Hf O Hf O O O O O Hf O Zr Zr O O O Zr Zr Al O O O O O O O O Al O O O Zr Zr", "tags": "10010000100000111011110111110010001010000100001011110011000110000111010121122221211111121222112222112211111121212121211121222121221122221212122111111111111111111111111", "positions_angstrom": [[1.849, 6.649, 19.132], [1.394, 6.51, 7.571], [8.62, 4.161, 5.314], [0.272, 6.7, 11.281], [8.257, 10.079, 8.853], [5.277, 7.773, 5.785], [3.845, 8.242, 6.353], [9.301, 0.424, 6.752], [1.897, 6.621, 11.584], [4.896, 7.31, 9.064], [1.675, 0.043, 8.939], [8.517, 4.153, 8.441], [9.757, 8.275, 7.485], [2.667, 0.768, 7.902], [5.35, 9.144, 11.578], [7.363, 0.56, 9.87], [4.089, 9.646, 12.478], [6.628, 7.547, 6.639], [5.217, 5.88, 9.864], [1.452, 1.044, 11.803], [4.217, 2.468, 10.235], [6.59, 5.284, 10.605], [4.367, 3.67, 6.356], [2.685, 5.712, 12.674], [4.75, 8.293, 10.342], [10.178, 5.215, 11.478], [9.071, 0.972, 12.301], [1.496, 5.05, 13.65], [2.022, 5.938, 6.188], [6.277, 7.185, 8.206], [6.248, 8.474, 12.765], [3.202, 4.806, 6.222], [3.911, 0.792, 6.891], [8.727, 9.536, 7.403], [6.649, 1.971, 9.436], [3.847, 7.892, 7.957], [0.242, 1.64, 15.716], [3.892, 2.138, 5.933], [4.679, 3.568, 7.946], [0.535, 7.675, 8.291], [0.061, 2.708, 6.482], [1.973, 9.271, 17.557], [7.195, 4.681, 5.984], [7.486, 8.92, 6.571], [1.434, 8.998, 8.535], [0.747, 5.16, 5.471], [8.82, 4.833, 14.044], [3.81, 9.864, 6.111], [0.058, 7.163, 9.746], [8.526, 1.086, 10.835], [7.149, 6.179, 11.832], [2.376, 0.847, 13.126], [7.202, 4.192, 7.522], [10.064, 4.243, 6.133], [8.173, 4.459, 17.894], [4.57, 3.323, 11.599], [5.148, 2.332, 8.874], [7.341, 6.294, 5.923], [0.371, 0.977, 8.738], [2.98, 9.921, 13.61], [2.067, 0.27, 10.507], [2.702, 7.331, 5.599], [9.688, 4.899, 7.584], [8.979, 2.593, 8.558], [5.714, 4.137, 5.506], [3.646, 6.568, 13.656], [4.801, 2.446, 12.958], [7.94, 4.891, 9.758], [9.943, 1.676, 7.606], [6.03, 3.944, 11.303], [5.21, 1.019, 7.887], [3.47, 4.479, 11.945], [10.117, 0.784, 23.686], [1.022, 2.574, 11.684], [10.124, 7.446, 18.156], [1.367, 3.177, 21.671], [3.12, 4.594, 22.152], [1.367, 1.932, 23.258], [8.373, 7.176, 23.262], [10.415, 3.822, 12.815], [6.619, 4.595, 22.151], [8.454, 10.356, 19.369], [7.704, 6.156, 16.138], [8.263, 3.243, 19.545], [6.963, 2.748, 15.768], [10.112, 9.097, 13.766], [6.584, 4.388, 20.012], [8.379, 8.426, 21.679], [1.869, 4.389, 17.728], [1.369, 5.705, 21.871], [10.12, 9.84, 22.164], [1.371, 8.426, 21.678], [8.62, 3.983, 15.962], [0.541, 2.971, 14.713], [10.123, 8.473, 23.641], [3.119, 8.475, 23.634], [8.368, 1.929, 23.256], [3.117, 3.227, 23.627], [9.491, 2.264, 16.542], [1.941, 8.293, 15.781], [10.118, 3.225, 23.632], [4.868, 0.456, 21.868], [6.628, 9.822, 20.073], [3.63, 4.194, 15.307], [10.332, 5.104, 16.42], [9.263, 1.573, 19.414], [4.874, 3.058, 19.538], [1.637, 4.419, 15.702], [4.87, 5.709, 21.863], [10.182, 9.565, 19.968], [6.616, 3.226, 23.622], [3.453, 4.491, 19.963], [3.117, 9.843, 22.161], [3.472, 5.596, 18.272], [3.124, 6.032, 23.68], [8.131, 9.992, 17.41], [8.371, 0.453, 21.872], [9.923, 4.512, 19.918], [8.394, 10.257, 13.13], [3.127, 9.396, 19.946], [3.118, 0.786, 23.683], [5.057, 10.003, 17.773], [1.366, 0.454, 21.874], [4.866, 3.182, 21.668], [6.618, 9.844, 22.16], [3.62, 1.66, 18.889], [6.62, 6.032, 23.679], [10.491, 8.115, 15.553], [8.374, 3.177, 21.67], [8.371, 5.706, 21.868], [6.45, 0.823, 16.872], [5.015, 8.808, 19.457], [4.867, 1.932, 23.252], [4.872, 7.179, 23.258], [10.119, 6.03, 23.684], [10.12, 4.592, 22.156], [4.991, 4.252, 17.917], [1.37, 7.177, 23.263], [6.441, 10.437, 15.146], [6.621, 8.474, 23.632], [4.862, 6.883, 19.113], [4.87, 8.431, 21.676], [6.616, 0.786, 23.681], [1.329, 8.55, 19.439], [6.27, 10.254, 10.798], [5.21, 3.026, 14.797], [7.443, 6.246, 13.768], [6.682, 1.941, 18.738], [9.025, 2.376, 13.024], [4.962, 6.426, 16.644], [3.228, 0.625, 17.304], [6.496, 5.848, 17.925], [4.337, 5.867, 15.113], [4.627, 1.66, 16.211], [0.06, 0.215, 12.211], [10.46, 0.249, 14.996], [8.162, 8.172, 14.584], [5.864, 5.101, 14.38], [1.64, 1.652, 16.55], [7.333, 7.602, 18.321], [3.332, 9.8, 15.213], [7.077, 9.447, 13.941], [10.04, 7.697, 12.345], [2.471, 6.409, 16.126], [1.715, 8.838, 13.701], [0.236, 5.494, 18.42], [8.642, 7.931, 16.811]]}, "structure_after_r2SCAN": {"cell_angstrom": [10.5, 10.5, 29.0], "elements": "O O O Si O O Si O O Si Si Si O O Si Si O Si O Si O Si Si Si O O Si O Si O O O Si Si O O Si O O Si O O Si O O O O O O O O O O Si O Si Si O O Si O O O O O O O O Si O O O O O O O Hf Hf Hf Hf Hf Hf O Hf O Hf O O O O Hf O Hf O O O Hf O O Hf O O O O O O Hf Hf O O O O Hf Hf O O O O O O O O O O Hf O O O O O Hf Hf Hf Hf O Hf O Hf O O O O O Hf O Zr Zr O O O Zr Zr Al O O O O O O O O Al O O O Zr Zr", "tags": "10010000100000111011110111110010001010000100001011110011000110000111010121122221211111121222112222112211111121212121211121222121221122221212122111111111111111111111111", "positions_angstrom": [[2.072, 6.55, 18.839], [1.394, 6.51, 7.571], [8.62, 4.161, 5.314], [0.364, 6.612, 11.215], [8.257, 10.079, 8.853], [5.277, 7.773, 5.785], [3.845, 8.242, 6.353], [9.301, 0.424, 6.752], [1.999, 6.574, 11.464], [4.896, 7.31, 9.064], [1.675, 0.043, 8.939], [8.517, 4.153, 8.441], [9.757, 8.275, 7.485], [2.667, 0.768, 7.902], [5.438, 9.161, 11.528], [7.407, 0.604, 9.853], [4.177, 9.697, 12.375], [6.628, 7.547, 6.639], [5.204, 5.881, 9.858], [1.563, 1.015, 11.745], [4.239, 2.431, 10.232], [6.603, 5.303, 10.566], [4.367, 3.67, 6.356], [2.796, 5.687, 12.57], [4.814, 8.322, 10.304], [10.314, 5.105, 11.327], [9.194, 0.918, 12.224], [1.609, 5.015, 13.528], [2.022, 5.938, 6.188], [6.277, 7.185, 8.206], [6.316, 8.472, 12.707], [3.202, 4.806, 6.222], [3.911, 0.792, 6.891], [8.727, 9.536, 7.403], [6.666, 1.994, 9.41], [3.847, 7.892, 7.957], [0.478, 1.54, 15.59], [3.892, 2.138, 5.933], [4.679, 3.568, 7.946], [0.535, 7.675, 8.291], [0.061, 2.708, 6.482], [2.258, 9.146, 17.378], [7.195, 4.681, 5.984], [7.486, 8.92, 6.571], [1.434, 8.998, 8.535], [0.747, 5.16, 5.471], [8.993, 4.779, 13.882], [3.81, 9.864, 6.111], [0.06, 7.161, 9.731], [8.588, 1.138, 10.791], [7.197, 6.21, 11.757], [2.462, 0.844, 13.084], [7.202, 4.192, 7.522], [10.064, 4.243, 6.133], [8.608, 4.441, 17.752], [4.659, 3.279, 11.577], [5.148, 2.332, 8.874], [7.341, 6.294, 5.923], [0.371, 0.977, 8.738], [3.093, 9.915, 13.52], [2.173, 0.23, 10.466], [2.702, 7.331, 5.599], [9.688, 4.899, 7.584], [8.979, 2.593, 8.558], [5.714, 4.137, 5.506], [3.776, 6.541, 13.53], [4.948, 2.379, 12.897], [7.96, 4.926, 9.731], [9.943, 1.676, 7.606], [6.092, 3.935, 11.239], [5.21, 1.019, 7.887], [3.559, 4.427, 11.888], [10.594, 0.642, 23.453], [1.14, 2.536, 11.567], [10.118, 7.267, 17.999], [1.845, 3.035, 21.437], [3.597, 4.452, 21.919], [1.845, 1.79, 23.025], [8.851, 7.034, 23.028], [10.553, 3.762, 12.713], [7.097, 4.453, 21.918], [8.933, 10.152, 19.182], [7.9, 6.035, 16.007], [8.66, 3.126, 19.331], [7.21, 2.752, 15.67], [10.251, 9.027, 13.668], [6.983, 4.31, 19.765], [8.856, 8.284, 21.446], [2.09, 4.273, 17.537], [1.846, 5.563, 21.638], [10.598, 9.698, 21.931], [1.848, 8.284, 21.445], [8.877, 3.918, 15.794], [0.785, 2.843, 14.554], [10.601, 8.331, 23.408], [3.596, 8.332, 23.401], [8.846, 1.787, 23.023], [3.594, 3.085, 23.394], [9.751, 2.215, 16.416], [2.136, 8.183, 15.618], [10.595, 3.083, 23.399], [5.346, 0.314, 21.634], [7.086, 9.726, 19.849], [3.848, 4.123, 15.152], [10.596, 5.056, 16.154], [9.58, 1.417, 19.143], [5.23, 2.917, 19.329], [1.866, 4.286, 15.538], [5.348, 5.567, 21.63], [10.7, 9.464, 19.751], [7.094, 3.084, 23.389], [3.807, 4.34, 19.751], [3.594, 9.701, 21.927], [3.725, 5.453, 18.075], [3.601, 5.89, 23.447], [8.423, 9.884, 17.234], [8.848, 0.31, 21.639], [10.336, 4.33, 19.72], [8.545, 10.144, 12.974], [3.642, 9.245, 19.699], [3.596, 0.644, 23.45], [5.392, 9.896, 17.569], [1.844, 0.312, 21.64], [5.344, 3.04, 21.435], [7.096, 9.701, 21.927], [3.938, 1.535, 18.745], [7.098, 5.89, 23.446], [10.667, 8.041, 15.44], [8.852, 3.035, 21.437], [8.849, 5.563, 21.635], [6.748, 0.749, 16.762], [5.568, 8.588, 19.177], [5.345, 1.79, 23.019], [5.349, 7.036, 23.025], [10.597, 5.888, 23.451], [10.598, 4.45, 21.923], [5.301, 4.12, 17.694], [1.848, 7.035, 23.029], [6.684, 10.542, 14.952], [7.099, 8.332, 23.399], [5.093, 6.665, 18.992], [5.347, 8.289, 21.443], [7.094, 0.644, 23.447], [1.856, 8.452, 19.307], [6.341, 10.29, 10.782], [5.444, 2.954, 14.724], [7.614, 6.199, 13.669], [6.984, 1.915, 18.525], [9.183, 2.29, 13.009], [5.16, 6.305, 16.515], [3.512, 0.494, 17.176], [6.73, 5.678, 17.808], [4.509, 5.81, 14.969], [4.878, 1.595, 16.119], [0.177, 0.166, 12.096], [10.602, 0.171, 14.871], [8.28, 8.134, 14.49], [6.039, 5.069, 14.229], [1.884, 1.491, 16.406], [7.295, 7.611, 18.105], [3.516, 9.728, 15.085], [7.219, 9.419, 13.828], [10.135, 7.543, 12.332], [2.696, 6.316, 15.951], [1.851, 8.811, 13.569], [0.421, 5.392, 18.177], [8.798, 7.846, 16.643]]}, "run_times": ["melt and quench of 2 cells with the learned potential PET-MAD, 64 runs (167 atoms): 2,811 to 7,148 s each on 4 vCPUs (AMD EPYC, Intel Xeon).", "r²SCAN relaxation, 128 runs (167 atoms): 130 to 963 s each on 16 vCPUs (AMD EPYC, Intel Xeon).", "HSE06 single point, 4 runs (167 atoms): 444 to 1,041 s each on 16 vCPUs (AMD EPYC, Intel Xeon)."]}